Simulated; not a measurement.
{"formula": "Ca2OsN4", "space_group": "P2_1", "property": "band gap", "method": {"name": "HSE06, without phonons or spin–orbit coupling, but for the values that name the coupling", "program": "dft", "known_error": "In our tests on 13 compounds of Ru, Rh or Os without moments, to which it gave under 2.3 eV, HSE06's gap was always wider than the measured one, by 0.35 eV on average."}, "notes": ["If this gap lies between the filled and the empty d levels of Os, excitations within that shell can absorb light far below it.", "HSE06's band edges were sought on its k-mesh, at points where the ground state's bands lie at or near their edges, and where its own levels pointed to a narrower gap. So a place that symmetry doesn't fix is usually taken from those bands, and is only rough.", "The change that spin–orbit coupling makes to the gap is from HSE06 made self-consistent with it.", "Coordinates of k are in the reciprocal axes of the conventional cell."], "structure": {"cell": {"a": 5.735, "b": 5.977, "c": 6.741, "beta": 107.05}, "sites": [["Ca", "2a", 0.1968, 0, 0.0269], ["Ca", "2a", 0.2839, 0.8919, 0.569], ["Os", "2a", 0.2555, 0.4401, 0.797], ["N", "2a", 0.0625, 0.2027, 0.7091], ["N", "2a", 0.0639, 0.6783, 0.7831], ["N", "2a", 0.4245, 0.3884, 0.0567], ["N", "2a", 0.4637, 0.4897, 0.6503]], "relaxed_in": "r²SCAN", "starting_structure": "a guess, made by putting other elements into another crystal's structure, and relaxing or resizing it with learned potentials"}, "values": {"band_gap_eV": 2.59, "gap_type": "indirect", "valence_top_at": "near k = (0.31, 0, −0.05)", "conduction_bottom_at": "Γ", "least_direct_gap_eV": 2.68, "least_direct_gap_at": "near k = (0.06, 0, 0.03)", "band_gap_with_spin_orbit_eV": 2.59, "least_direct_gap_with_spin_orbit_eV": 2.68}, "ground_state": {"method": "r²SCAN", "program": "dft", "energy_above_hull_meV_per_atom": 0, "band_gap_eV": 1.93, "band_gap_with_spin_orbit_eV": 1.92, "magnetic_order": "none"}, "run_times": {"this_property": ["HSE06 single point with band energies, 2 runs (14 atoms): 16 s (3×3×3 k-mesh, bands at 2 k-points) and 24 s (40 k-points, bands at 6 k-points) on 16 vCPUs (Intel Xeon).", "HSE06+SOC single point with band energies (14 atoms, 3×3×3 k-mesh, bands at 2 k-points): 1.9 min on 16 vCPUs (Intel Xeon).", "Together these used 41 vCPU-minutes."]}}